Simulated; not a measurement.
{"formula": "CrPd6Au5", "space_group": "Immm", "property": "Bader charges", "method": {"name": "r²SCAN, with Bader's analysis of the density", "program": "our DFT code", "known_error": "In our tests on over 100 crystals, our DFT code's and VASP's mean charges of an element differed by 0.01 e in the median, and by about 0.3 e at most, in perchlorates, where our DFT code's match a calculation with all the electrons."}, "notes": ["Sites are numbered by element in the order of the structure's list, and are given only where an element's atoms differ by 0.05 e or more.", "A Bader charge is not an oxidation state: in a salt it's usually smaller, and in an alloy it also counts how the atoms share the space.", "Our own script averages the atoms' charges, and gives any maximum of the density on a bond between two like atoms of a non-metal or metalloid to those atoms.", "Electrons between the atoms, as in an electride, count as an atom's unless the density has a maximum there.", "The values leave out spin–orbit coupling.", "The remaining notes are on the crystal's structure and ground state.", "r²SCAN puts the magnetic metals Cr, Fe and Co too low in energy beside many of their compounds, so one that has been made can seem unstable, most of all where that element is among its competing phases.", "r²SCAN can give a metal moments that are too large, or that the real one lacks, and can choose the wrong order."], "values": {"mean_charges_e": {"Cr": 1.07, "Pd": -0.04, "Au": -0.17}, "charges_of_unlike_sites_e": {"Pd1": -0.09, "Pd2": -0.02, "Au1": -0.09, "Au2": -0.1, "Au3": -0.27}, "mean_basin_volumes_Å3": {"Cr": 10.8, "Pd": 15.5, "Au": 17.5}}, "structure": {"cell": {"a": 4.019, "b": 7.869, "c": 12.088}, "sites": [["Cr", "2a", 0, 0, 0], ["Pd", "4h", 0, 0.2559, 0.5], ["Pd", "8l", 0, 0.2469, 0.1651], ["Au", "2d", 0.5, 0, 0.5], ["Au", "4i", 0, 0, 0.3338], ["Au", "4j", 0.5, 0, 0.164]], "relaxed_in": "r²SCAN", "starting_structure": "a guess, made by putting other elements into another crystal's structure, and relaxing or resizing it with learned potentials"}, "ground_state": {"method": "r²SCAN", "program": "our DFT code", "energy_above_hull_meV_per_atom": 9, "magnetic_order": "antiferromagnetic"}, "run_times": {"this_property": ["Our DFT code, r²SCAN single point with Bader charges (24 atoms, 288 k-points, spin-polarised): 3.8 min on 16 vCPUs (Intel Xeon)."]}}